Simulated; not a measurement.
{"formula": "ScCo6Ge6", "space_group": "Imm2", "property": "magnetic ground state among collinear orders", "method": {"name": "r²SCAN", "program": "dft", "known_error": "On metals of V to Ni other than oxides and halides in our tests, it told rightly whether a magnet has a net moment or is an antiferromagnet in 82 of 96, made strong magnets' net moments 14% too large on average, and gave moments to 13 of 22 that have no magnetic order. Its competing phases and elements may have used any of our builds. Put on one zero, their energies agreed within 0.13 meV per atom in nine of ten, but about one magnetic run in fifty ended in another state."}, "notes": ["The moments are spins alone, and a site's is that within a sphere whose radius is about 0.4 of its atom's shortest bond.", "A label such as Co1 counts that element's sites, in the structure's order.", "r²SCAN puts the magnetic metals Cr, Fe and Co too low in energy beside many of their compounds, so one that has been made can seem unstable, most of all where that element is among its competing phases.", "Plain r²SCAN's moments in the antiferromagnetic metals that we tested were about right where the measured ones are large, but 1 to 2 μB too high where those are about 2 μB or less. Plain r²SCAN also gives moments, small or large, to many metals that have no magnetic order."], "caution": "Some of these results are doubtful; see the notes after them.", "structure": {"cell": {"a": 7.695, "b": 8.665, "c": 5.016}, "sites": [["Sc", "2a", 0, 0, 0], ["Co", "4c", 0.253, 0, 0.4742], ["Co", "8e", 0.2493, 0.2626, 0.2621], ["Ge", "4c", 0.3413, 0, 0.9993], ["Ge", "4d", 0, 0.1652, 0.4993], ["Ge", "4d", 0, 0.3334, 0]], "relaxed_in": "r²SCAN", "starting_structure": "a calculated one from the Alexandria database"}, "values": {"magnetic_order": "antiferromagnetic", "kind_of_order_is_decided_in_this_method": true, "net_moment_μB_per_formula_unit": 0.0, "site_moments_μB": {"Co1": [0.31, -0.31], "Co2": [0.47, -0.47, 0.36, -0.36]}, "list_of_orders": [{"order": "spins opposed in none of the Co2–Co2 pairs at 2.51 Å, all of the Co1–Co2 pairs at 2.53 Å and none of the Co2–Co2 pairs at 4.39 Å (0.6 μB on Co)", "energy_meV_per_magnetic_atom": -34}, {"order": "the ground state's order (spins opposed in half of the Co2–Co2 pairs at 2.51 Å, 3/4 of the Co1–Co2 pairs at 2.53 Å and half of the Co2–Co2 pairs at 4.39 Å)", "energy_meV_per_magnetic_atom": -33}, {"order": "spins opposed in all of the Co2–Co2 pairs at 2.51 Å, half of the Co1–Co2 pairs at 2.53 Å and none of the Co2–Co2 pairs at 4.39 Å (0.6 μB on Co)", "energy_meV_per_magnetic_atom": -32}, {"order": "parallel spins (0.6 to 1.2 μB on Co)", "energy_meV_per_magnetic_atom": 0}]}, "ground_state": {"method": "r²SCAN", "program": "dft", "energy_above_hull_meV_per_atom": 33}, "notes_on_the_results": {"notes": ["By their coarse meshes of k-points, the list's energies can be several meV off.", "The crystal's relaxation began in space group Immm with 13 atoms in the primitive cell, and didn't keep that symmetry.", "Spins are opposed in 3/4 of the Co1–Co2 pairs at 2.51 Å and in half of the Co2–Co2 pairs at 2.52 Å. DFT often gives a metal weak moments that the real one lacks, so this one's may not be real.", "This is the lowest state found from 21 collinear starts. The list's distances and energies, per Co, are from rougher runs with fewer k-points, on the structure relaxed from parallel spins. With the two compared states relaxed and with the full k-points, this state lies 48 meV per Co below parallel spins. The order that is lowest in the list ends 6.0 meV per Co above this one. The list leaves out further states, from −32 up."]}}